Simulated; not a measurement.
{"formula": "La2Rh4PtAs3", "space_group": "P-4m2", "property": "plasma frequency and Fermi velocity", "method": {"name": "r²SCAN", "program": "The DFT code and BoltzTraP2 26.3.1", "known_error": "In our tests on 28 metals, its plasma frequencies missed the measured ones by 13% in the median and were mostly too high, most of all in the magnets Fe and FeSn, at 1.7 and 2.6 times the measured."}, "notes": ["BoltzTraP2 interpolated the bands from 115 irreducible k-points. The sums over the Fermi surface are at 300 K, without spin–orbit coupling. The plasma frequency is Drude's, unscreened. All electrons are taken to have one mean free path λ, which isn't calculated. Correlations that make electrons heavier are left out."], "structure": {"cell": {"a": 4.085, "c": 11.152}, "sites": [["La", "2g", 0, 0.5, 0.2676], ["Rh", "1a", 0, 0, 0], ["Rh", "1b", 0.5, 0.5, 0], ["Rh", "2g", 0, 0.5, 0.6643], ["Pt", "1c", 0.5, 0.5, 0.5], ["As", "1d", 0, 0, 0.5], ["As", "2g", 0, 0.5, 0.8756]], "relaxed_in": "r²SCAN", "starting_structure": "a calculated one from the Alexandria database"}, "values": {"plasma_frequency_eV": 3.41, "rms_fermi_velocity_1e5_m_per_s": 4.41, "resistivity_times_mean_free_path_1e-16_ohm_m2": 19.4, "lowest_plasma_frequency_eV": 2.59, "highest_plasma_frequency_eV": 3.75, "resistivity_times_mean_free_path_along_best_axis_1e-16_ohm_m2": 16.2, "resistivity_times_mean_free_path_along_worst_axis_1e-16_ohm_m2": 32.2}, "ground_state": {"method": "r²SCAN", "program": "dft", "energy_above_hull_meV_per_atom": 103, "magnetic_order": "none"}, "notes_on_the_results": {"notes": ["The plasma frequency is 3.75 eV in the ab plane and 2.59 along c, with a root mean square of 3.41. On their own k-mesh, these sums have 0.42 states per eV and atom at the Fermi level.", "The resistivity times λ is 16.2 × 10⁻¹⁶ Ω m² in the ab plane and 32.2 along c, with a harmonic mean of 19.4."]}, "run_times": {"this_property": ["r²SCAN single point with band energies (10 atoms, 256 k-points, bands at 50 k-points): 34 s on 4 vCPUs (Intel Xeon).", "r²SCAN single point with band energies, 2 runs (10 atoms, 256 k-points): 13 s (bands at 115 k-points) and 19 s (bands at 320 k-points) on 16 vCPUs (AMD EPYC).", "BoltzTraP2, band interpolation and Boltzmann transport, 2 runs (10 atoms, 5 bands): 2 s (115 irreducible k-points) and 3 s (50 irreducible k-points) on 4 vCPUs (AMD EPYC).", "Together these used 11 vCPU-minutes."]}}